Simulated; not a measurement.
{"title": "Zn in place of In, by its depth in InSb(110)", "sort": "surface segregation", "process": "epitaxy on InSb from the vapour, or its doping, pretreatment or contamination", "equation": "Zn (deep) + In (shallow) → Zn (shallow) + In (deep)", "surface": "InSb(110): unreconstructed, and the face of cleavage rather than the usual one of growth. It is clean.", "series": [{"series": "surface segregation, as the crystal changes (dopant: Zn; its sublattice: cation sites; face: (110); cover: none)", "what_changes": "the crystal", "here": "InSb"}, {"series": "surface segregation, as the dopant changes (its sublattice: cation sites; crystal: InSb; face: (110); cover: none)", "what_changes": "the dopant", "here": "Zn"}], "method": {"slab": "The slab has 9 atomic layers, and was built at the bulk's r²SCAN+rVV10 lattice constants. Its lowest layer is held, as is the underside's ending of H. The top's reconstruction and cover were chosen, and weren't tested against others. The dopant was relaxed from the lattice's sites. No other form, such as an interstitial, was searched for. For this record DFT relaxed all but the 24 held atoms of the slab's 120 (In₅₃ZnSb₅₄H₁₂), in a periodic cell of 13.83 by 13.04 Å at 90° (1.80 nm²) that is 32.5 Å high.", "dft": "Plane-wave PAW DFT in our DFT code, with a cutoff of 510 eV (around which the plane waves fade out), a 2×2 mesh of k-points shifted from Γ by 0.5 and 0.5 of a step, Gaussian smearing of 0.02 eV and a dipole correction. Structures were converged on r²SCAN+rVV10's own forces, to 0.03 eV/Å unless a doubt says otherwise, by our optimiser, in which a learned potential only chooses the next point. Each energy is then a single point with a search for lower electronic states, magnetic ones included. The values in HSE06-D3(BJ), rev-vdW-DF2 and RPBE are such single points on r²SCAN+rVV10's structures, and not those methods' own minima or saddles. RPBE has no dispersion term, so can put a state that dispersion binds, as it does a large adsorbed molecule, far too high.", "search": "Each slab was relaxed by DFT from the built lattice, with no search for rebuilt forms, so a lower form may exist."}, "known_errors": ["This sort of step missed our check against measurements. Against 6 measured segregation enthalpies on Si(001) and Ge(001), r²SCAN+rVV10 was off by 0.29 eV on average (53% of their mean size), and too low in 4. On the same structures the error was 0.30 eV (53%) in HSE06-D3(BJ), 0.26 eV (47%) in rev-vdW-DF2, 0.28 eV (51%) in RPBE. Of 9 differences over 0.3 eV between those cases, r²SCAN+rVV10 had the right sign in 8, and was off by 0.39 eV (72%) on average. The references are all one laboratory's, from growth that may not have reached equilibrium, and no compound was checked.", "On our structures, mostly of non-metals, VASP's single points repeated 133 of r²SCAN+rVV10's barriers to 0.008 eV on average (1% of their mean size), and 159 reaction energies to 0.012 eV (1%). A finer k-mesh moved such values by under 0.01 eV on average (under 1%), and by 0.17 eV at most.", "Segregation energies can depend more on the k-mesh than that average, where the dopant gives a carrier. A dopant can also give its carrier to the surface's own states, and its energy then needn't have levelled off by the deep reference's layer.", "Energies are electronic ones, extrapolated to no smearing, with no zero-point, thermal or entropy terms and no spin–orbit coupling. They hold for this slab and coverage, and the slab's size wasn't varied for this case."], "values": [{"quantity": "segregation energy to the top atomic layer", "definition": "The neutral slab's energy with the Zn atom there, less that with it in the sixth atomic layer, so it's negative where the shallower site is favoured. There is one Zn atom to 180 Å² of the face, so neither state is the dilute bulk's.", "eV": {"r²SCAN+rVV10": 0.06, "HSE06-D3(BJ)": -0.11, "rev-vdW-DF2": 0.22, "RPBE": 0.19}, "agreement": "The slab's 3 methods with dispersion disagree on the sign, and span 0.33 eV. RPBE, without dispersion, has the same sign as r²SCAN+rVV10."}, {"quantity": "segregation energy to the second atomic layer", "definition": "As for the value before, at this site.", "eV": {"r²SCAN+rVV10": 0.11, "HSE06-D3(BJ)": 0.1, "rev-vdW-DF2": 0.12, "RPBE": 0.12}, "agreement": "The slab's 3 methods with dispersion agree on the sign, and span 0.02 eV, or 18% of r²SCAN+rVV10's value. RPBE, without dispersion, has the same sign as r²SCAN+rVV10."}, {"quantity": "segregation energy to the third atomic layer", "definition": "As for the value before, at this site.", "eV": {"r²SCAN+rVV10": 0.01, "HSE06-D3(BJ)": -0.01, "rev-vdW-DF2": 0.02, "RPBE": 0.03}, "agreement": "The slab's 3 methods with dispersion lie on both sides of zero, and span 0.03 eV."}, {"quantity": "segregation energy to the fourth atomic layer", "definition": "As for the value before, at this site.", "eV": {"r²SCAN+rVV10": -0.01, "HSE06-D3(BJ)": -0.02, "rev-vdW-DF2": 0.0, "RPBE": 0.01}, "agreement": "The slab's 3 methods with dispersion span 0.02 eV."}], "notes": ["HSE06-D3(BJ)'s values are less sure, since the program warned of the state “Zn in the second atomic layer”, the state “Zn in the third atomic layer”, the state “Zn in the fourth atomic layer” and the state “Zn in the sixth atomic layer” (gap may close).", "In HSE06-D3(BJ) the atoms' moments differ much from r²SCAN+rVV10's in the state “Zn in the second atomic layer”, the state “Zn in the third atomic layer”, the state “Zn in the fourth atomic layer” and the state “Zn in the sixth atomic layer”."], "states": {"about": "All of these are r²SCAN+rVV10's, unless a key names another method. An atom's number is its place in the cell, and a bonded neighbour is any atom within about 1.3 times the sum of the covalent radii, which at a saddle can be a mere contact. Atoms' moments are Hirshfeld's. A slab's gap and edges are those of the whole thin slab at its k-points, surface states and underside included, so they aren't the material's own. Those points omit Γ, so they can overstate even the slab's gap, and serve only to compare states. The dipole is the whole cell's, and is positive where its positive end is on top.", "each": [{"state": "Zn in the top atomic layer", "formula": "In₅₃ZnSb₅₄H₁₂", "forms_relaxed_by_dft": 1, "bonded_neighbours_Å": {"Zn8": "Sb4 2.56, Sb20 2.60, Sb5 2.71"}, "bader_charges_e": {"Zn8": 0.3}, "moments_muB": {"cell": 1.0, "Sb5": 0.59}, "gap_eV": {"r²SCAN+rVV10": 0.39, "HSE06-D3(BJ)": 0.64}, "band_edges_from_the_vacuum_eV": {"r²SCAN+rVV10": {"highest_filled": -4.9, "lowest_empty": -4.51}, "HSE06-D3(BJ)": {"highest_filled": -4.99, "lowest_empty": -4.35}}, "dipole_e_Å": 0.23, "positions_Å": "Sb4 2.33 4.59 26.19; Sb5 6.73 5.02 25.76; Zn8 4.26 6.01 25.26; Sb20 4.63 7.97 23.60"}, {"state": "Zn in the second atomic layer", "formula": "In₅₃ZnSb₅₄H₁₂", "forms_relaxed_by_dft": 1, "bonded_neighbours_Å": {"Zn16": "Sb4 2.64, Sb13 2.68, Sb14 2.68, Sb28 2.69"}, "bader_charges_e": {"Zn16": 0.32}, "gap_eV": {"r²SCAN+rVV10": 0.0, "HSE06-D3(BJ)": 0.07}, "dipole_e_Å": 0.0, "positions_Å": "Sb4 2.31 4.49 26.04; Sb13 0.16 1.69 23.48; Sb14 4.45 1.69 23.48; Zn16 2.30 3.27 23.69; Sb28 2.31 4.70 21.41"}, {"state": "Zn in the third atomic layer", "formula": "In₅₃ZnSb₅₄H₁₂", "forms_relaxed_by_dft": 1, "bonded_neighbours_Å": {"Zn32": "Sb44 2.64, Sb20 2.64, Sb29 2.66, Sb28 2.66"}, "bader_charges_e": {"Zn32": 0.34}, "gap_eV": {"r²SCAN+rVV10": 0.0, "HSE06-D3(BJ)": 0.06}, "dipole_e_Å": 0.1, "positions_Å": "Sb20 4.62 8.03 23.31; Sb28 2.45 4.90 21.25; Sb29 6.78 4.90 21.25; Zn32 4.62 6.43 21.20; Sb44 4.61 7.95 19.05"}, {"state": "Zn in the fourth atomic layer", "formula": "In₅₃ZnSb₅₄H₁₂", "forms_relaxed_by_dft": 1, "bonded_neighbours_Å": {"Zn40": "Sb28 2.64, Sb38 2.65, Sb37 2.65, Sb52 2.66"}, "bader_charges_e": {"Zn40": 0.36}, "gap_eV": {"r²SCAN+rVV10": 0.0, "HSE06-D3(BJ)": 0.06}, "dipole_e_Å": 0.18, "positions_Å": "Sb28 2.31 4.69 21.11; Sb37 0.14 1.64 18.90; Sb38 4.47 1.64 18.90; Zn40 2.31 3.18 18.95; Sb52 2.31 4.68 16.76"}, {"state": "Zn in the sixth atomic layer", "formula": "In₅₃ZnSb₅₄H₁₂", "forms_relaxed_by_dft": 1, "bonded_neighbours_Å": {"Zn64": "Sb52 2.65, Sb76 2.65, Sb62 2.65, Sb61 2.65"}, "bader_charges_e": {"Zn64": 0.36}, "gap_eV": {"r²SCAN+rVV10": 0.0, "HSE06-D3(BJ)": 0.06}, "dipole_e_Å": 0.34, "positions_Å": "Sb52 2.31 4.69 16.46; Sb61 0.14 1.63 14.31; Sb62 4.47 1.63 14.31; Zn64 2.31 3.17 14.29; Sb76 2.31 4.67 12.11"}]}, "run_times": ["r²SCAN+rVV10 relaxation in our DFT code, with the learned potential PET-MAD choosing the steps, 5 runs (120 atoms): 544 to 1,782 s each on 32 vCPUs (AMD EPYC, Intel Xeon).", "r²SCAN+rVV10 single point in our DFT code, with a search for lower electronic states, 5 runs (120 atoms): 218 to 1,624 s each on 32 vCPUs (AMD EPYC, Intel Xeon).", "rev-vdW-DF2 single point in our DFT code, with a search for lower electronic states, 5 runs (120 atoms): 160 to 386 s each on 32 vCPUs (AMD EPYC, Intel Xeon).", "RPBE single point in our DFT code, with a search for lower electronic states, 5 runs (120 atoms): 144 to 421 s each on 32 vCPUs (AMD EPYC, Intel Xeon).", "HSE06-D3(BJ) single point in our DFT code, with a search for lower electronic states, 5 runs (120 atoms): 50 to 61 s each on one H100."]}